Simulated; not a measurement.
{"fragment": "CH3CH(CH3)OH", "formula": "C3H8O", "covered_by": "dmpd*, 2 in the cell, or 1.3 a nm²", "abbreviations": {"dmpd": "2,4-dimethylpentadienyl, C7H11"}, "face": "Ru(0001)", "about": "Part of a network of reactions for the thermal atomic layer deposition of Ru on itself. The slab was cut from the crystal at rev-vdW-DF2's lattice (a = 2.711, c = 4.276 Å), and is 6.4 Å thick, with its lowest 50% of atoms held. In rev-vdW-DF2's tests of this slab with Cl, CO and an adatom, a finer k-mesh than the energies' moved an energy of adsorption by up to 0.01 eV (0.5%), a wider cell (where the site was the same) by 0.01 eV (0.6%), and more held layers by 0.07 eV (3.3%), where the percentages are of those energies' mean size.", "method": "Plane-wave PAW DFT in our DFT code. rev-vdW-DF2 made the structures and vibrations, from starts that learned potentials proposed, and r²SCAN+rVV10, optB88-vdW and RPBE are single points on those structures. optB88-vdW is close kin to rev-vdW-DF2, so their agreement shows little. RPBE has no dispersion, so it binds large fragments too weakly, to the slab and to each other. A star marks what is adsorbed. Energies are electronic, with no zero-point energy unless they say so. PET-MAD ran with D3 dispersion. The slab is Ru100, with its lowest 50 atoms held, in a cell of 1.59 nm² by 25 Å, with a dipole correction. Its k-mesh is 2×2 shifted for structures and 3×3 shifted for energies, which are extrapolated from a Gaussian smearing of 0.2 eV. Each energy had a search for lower electronic states. rev-vdW-DF2's also tested for a magnet, and the other methods have spin only where it found one. In a bond or a structure the slab's atoms are marked (s) and the layer's (l), and z is from the slab's highest atom under the layer alone. Atoms count as bonded within 1.22 times the sum of their covalent radii plus 0.1 Å, and hollows of different stacking aren't told apart. Wavenumbers are with the slab held still, so by the reduced mass the stretch of a bond to one of its atoms is too low, by up to about half where that atom is much the lighter. The layer is held still too, so the stretch of a heavy atom's bond to one of its light atoms can be several times too low. The layer's copies are spectators, and whatever the equation names is added to them. Every structure has that same count, which stay whole on the slab but are arranged anew, and its energy is taken against the layer alone, as its own search arranged it, which needn't be the lowest way. What is added can squeeze the spectators into the rest of a small cell, which can cost more than on a wide face at this coverage. Only a metal atom that is added, bare or in a complex, may bond to spectators, and not if one of its ligands is their like. Any other bond to one counts as another species, and so as another step. Whether such a layer would form, or last at a process's temperature, isn't tested here.", "the_layer_alone_in_rev-vdW-DF2": {"copies_by_their_bonds": {"C to 1 Ru (×3); C to 3 Ru (×2); H to 1 Ru": 2}}, "known_errors": ["Against 9 binding energies of H, O and small molecules on Ru, Rh and Ir, derived from measurements, the mean absolute error was 0.33 eV (29% of the mean size) in rev-vdW-DF2, 0.49 (43%) in r²SCAN+rVV10, 0.33 (29%) in optB88-vdW and 0.29 (25%) in RPBE. In rev-vdW-DF2, all of them were too strong. RPBE's error is mostly that of NH₃ and two alkanes, which it binds too weakly or not at all. In rev-vdW-DF2, 7 differences between them of over 0.2 eV (0.61 on average) were 25% off, and 100% had the right sign. So rev-vdW-DF2 missed our pass mark (0.2 eV and 25%, with differences under 50% off and 85% right in sign). Trends between faces are barely tested. No measured case had a halogen, a precursor or a large ligand, or was on Mo or a compound.", "That check is of clean faces. Among spectators only two values were checked, water's binding among O on Ru and CO's barrier to burning among O on Rh (with 0.44 of a layer, against the measured 0.5), and the mean absolute error was 0.18 eV (20% of the mean size) in rev-vdW-DF2, 0.33 (37%) in r²SCAN+rVV10, 0.18 (21%) in optB88-vdW and 0.27 (30%) in RPBE. These are too few for a pass.", "A lower arrangement may exist. A fragment that is no step's reactant has seldom had such a start.", "Of 161 random states and tops on covered faces, a search twice as long from another seed found one lower by over 0.1 eV for 29 (18%), by 1.12 eV at most, and only a higher one for 25. It found one for 1 of the 2 that had none.", "In 14 random cases with no spin in the narrower cells, VASP's r²SCAN+rVV10 gave the saddles' heights over their two ends within 0.008 eV of this program's on average (1.0% of their mean size), and 0.04 eV at worst."], "search": "The learned potential PET-MAD relaxed 73 starts, and then 32 changes to the lowest. Another learned potential relaxed the lowest again. DFT relaxed 4 of the proposed structures.", "reaction": "CH3CH(CH3)OH(g) → CH3CH(CH3)OH*", "its_energy_eV": {"covered": {"rev-vdW-DF2": -0.76, "r²SCAN+rVV10": -0.93, "optB88-vdW": -0.86, "RPBE": 0.16, "range": "1.09 eV, 161% of their mean size (0.17 eV without RPBE)", "signs": "differ, but only by RPBE's"}, "clean": {"rev-vdW-DF2": -0.91, "r²SCAN+rVV10": -1.1, "optB88-vdW": -0.97, "RPBE": -0.02}}, "rise_from_the_clean_face_eV": {"rev-vdW-DF2": 0.15, "r²SCAN+rVV10": 0.18, "optB88-vdW": 0.1, "RPBE": 0.18, "range": "0.08 eV, 52% of their mean size (0.08 eV without RPBE)", "signs": "agree"}, "in_rev-vdW-DF2": {"bonded": "O to 1 Ru", "bonded_on_the_clean_face": "O to 1 Ru", "bonds_to_the_slab_Å": {"O11–Ru(s)": [2.34]}, "own_bonds_Å": {"C1–C5": 1.52, "C5–C7": 1.51, "C5–O11": 1.46}, "bader_charge_e": -0.04, "bader_charges_e": {"C1": 0.02, "C5": 0.43, "C7": 0.02, "O11": -1.05}, "work_function_eV": {"the_layer_alone": 3.85, "with_it": 3.57}, "wavenumbers_cm-1": "32 43 60 97 115 171 226 266 362 406 485 545 783 892 907 924 1060 1085 1148 1212 1299 1332 1353 1364 1417 1424 1439 1446 2762 2898 2930 2972 2997 3006 3012 3324", "to_the_nearest_spectators_Å": ["H12–H(l) 2.57", "O11–H(l) 2.93"], "structure_Å": "C1 0.00 0.00 4.13; H2 -0.96 -0.37 3.73; H3 -0.21 0.90 4.72; H4 0.43 -0.76 4.80; C5 0.96 0.33 3.00; H6 0.48 1.07 2.32; C7 2.30 0.86 3.46; H8 2.81 0.14 4.11; H9 2.16 1.80 4.01; H10 2.94 1.07 2.59; O11 1.23 -0.88 2.23; H12 0.36 -1.33 2.06; Ru(s) 1.42 -0.77 -0.10; H(l) 0.07 -3.89 2.08; H(l) 3.36 -2.83 2.70"}, "notes": ["Some of the clean face's values are from a cell of another width."], "run_times": ["a search for a fragment's layers with the learned potential PET-MAD (244 atoms): 5,777 s on 16 vCPUs (AMD EPYC).", "anneals by molecular dynamics, and relaxations with a learned potential, and not DFT (136 atoms): 109 s on one shared H100.", "relaxations with a learned potential, and not DFT, 2 runs (136 to 148 atoms): 1 to 2 s each on one shared H100.", "rev-vdW-DF2 relaxation of a slab in our DFT code, 8 runs (136 to 148 atoms): 282 to 1,756 s each on 16 vCPUs (AMD EPYC, Intel Xeon).", "rev-vdW-DF2 single point on a slab in our DFT code, with a search for lower electronic states, 4 runs (136 to 148 atoms): 92 to 1,024 s each on 16 vCPUs (AMD EPYC).", "a search for a fragment's poses with the learned potential PET-MAD (112 atoms): 652 s on 16 vCPUs (Intel Xeon).", "a search for a fragment's poses among spectators with the learned potential PET-MAD (148 atoms): 804 s on 16 vCPUs (Intel Xeon).", "r²SCAN+rVV10 single point on a slab in our DFT code, with a search for lower electronic states, 2 runs (136 to 148 atoms): 489 to 791 s each on 16 vCPUs (AMD EPYC, Intel Xeon).", "optB88-vdW single point on a slab in our DFT code, with a search for lower electronic states, 2 runs (136 to 148 atoms): 145 to 244 s each on 16 vCPUs (AMD EPYC, Intel Xeon).", "RPBE single point on a slab in our DFT code, with a search for lower electronic states, 2 runs (136 to 148 atoms): 88 to 117 s each on 16 vCPUs (AMD EPYC).", "rev-vdW-DF2 force constants of an adsorbate by finite differences in our DFT code, 2 runs (148 atoms): 1,801 to 5,185 s each on 16 vCPUs (AMD EPYC, Intel Xeon)."]}